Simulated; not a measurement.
{"formula": "CaSbS2F", "space_group": "P4/nmm", "property": "relaxed structure and formation energy", "method": {"name": "r²SCAN+rVV10", "program": "dft", "known_error": "On layered crystals in our tests, it missed measured formation enthalpies by 0.08 eV per atom and volumes by 1.9% on average. Its competing phases and elements may have used any of our builds. Put on one zero, their energies agreed within 0.13 meV per atom in nine of ten, but about one magnetic run in fifty ended in another state."}, "notes": ["A learned potential took the relaxation's first steps, and DFT finished it. No distortion of lower symmetry was looked for, except any that an order of spins or orbitals brings, so the crystal may be unstable against one.", "The hull is built from a list of measured and predicted phases of these elements, in the same method. Most of those were relaxed by a learned potential and then loosely by DFT, which in a few left the potential's cell as it was.", "A label such as S1 counts that element's sites, in the structure's order.", "Our list of phases has no other structure of this formula, so none was compared."], "caution": "Some of these results are doubtful; see the notes after them.", "structure": {"origin_choice": 2, "cell": {"a": 3.861, "c": 13.556}, "sites": [["Ca", "2c", 0.25, 0.25, 0.0981], ["Sb", "2c", 0.25, 0.25, 0.6381], ["S", "2c", 0.25, 0.25, 0.3815], ["S", "2c", 0.25, 0.25, 0.8147], ["F", "2a", 0.75, 0.25, 0]], "relaxed_in": "r²SCAN+rVV10", "before_relaxation": {"source": "a calculated one, made by putting other elements into a structure from the Materials Project or the Crystallography Open Database and relaxing it with the learned potential PET-OMat", "space_group": "P4/nmm", "origin_choice": 2, "cell": {"a": 3.892, "c": 13.911}, "sites": [["Ca", "2c", 0.25, 0.25, 0.098], ["Sb", "2c", 0.25, 0.25, 0.6414], ["S", "2c", 0.25, 0.25, 0.3805], ["S", "2c", 0.25, 0.25, 0.8154], ["F", "2a", 0.75, 0.25, 0]]}}, "values": {"formation_energy_eV_per_atom": -1.94, "energy_above_hull_meV_per_atom": 4, "cohesive_energy_eV_per_atom": 4.35, "band_gap_eV": 0.09, "gap_is_direct": true, "least_direct_gap_eV": 0.09, "density_g_per_cm3": 4.03, "volume_Å3_per_atom": 20.21, "magnetic_order": "none", "formation_energy_with_spin_orbit_eV_per_atom": -1.936, "band_gap_with_spin_orbit_eV": 0.0, "states_at_fermi_level_with_spin_orbit_per_eV_per_atom": 0.001, "dimensions_of_bonding": 2, "is_polar": false, "nearest_neighbours_Å": {"Ca–F": 2.34, "Sb–S": 2.39}, "neighbours": {"Ca": "4 F at 2.34 Å and 4 S at 2.98 Å", "Sb": "5 S (1 at 2.39 and 4 at 2.74 Å) [SbS₅ square pyramid]", "S1": "4 Sb at 2.74 Å", "S2": "1 Sb at 2.39 Å and 4 Ca at 2.98 Å", "F": "4 Ca at 2.34 Å"}, "shortest_distances_of_other_pairs_Å": {"Ca–Ca": 3.81, "Sb–Sb": 3.86}, "lowest_mixture_of_other_formulas": [{"formula": "Sb2S3", "space_group": "Pnma", "share_of_atoms": 0.5, "formation_energy_eV_per_atom": -0.319, "structure_is_from": "the Materials Project"}, {"formula": "CaF2", "space_group": "Fm-3m", "share_of_atoms": 0.3, "formation_energy_eV_per_atom": -4.289, "structure_is_from": "the Materials Project"}, {"formula": "CaS", "space_group": "Fm-3m", "share_of_atoms": 0.2, "formation_energy_eV_per_atom": -2.485, "structure_is_from": "the Materials Project"}], "energy_above_that_mixture_meV_per_atom": 4}, "notes_on_the_results": {"notes": ["The values with spin–orbit coupling rest on a further run, with no atom moved. All the others leave it out. The states at the Fermi level that it has with the coupling are averaged over about 0.1 eV, and the mesh of k-points doesn't resolve so few.", "With a gap as narrow as this crystal's, r²SCAN+rVV10 can put the wrong valley lowest, as it does in Ge.", "Through its 4 S and 4 F, Ca shares faces with 4 Ca, edges with 4 Ca, and corners with 4 Ca and 4 Sb. Through its 5 S, Sb shares edges with 4 Sb, and corners with 4 Ca and 4 Sb (Sb–S–Sb 169°).", "The strongest bonds, judged by their lengths, form layers, and the shortest contact between those is Sb–S at 3.48 Å.", "The formation energy is relative to fcc Ca, rhombohedral Sb, orthorhombic S₈ and F₂ molecules.", "No moments survive from a start with parallel spins.", "The band gap is direct, at a point near k = (0.49, 0, 0.44). Here k is in the reciprocal axes of the conventional cell.", "With spin–orbit coupling it has no gap, as the valence and conduction bands touch.", "In r²SCAN+rVV10, a gap as narrow as this crystal's is often half the real one, or less."]}, "run_times": {"relaxation_and_ground_state": ["r²SCAN+rVV10 single point, 2 runs (10 atoms): 6 s (50 k-points, spin-polarised) and 11 s (64 k-points) on 4 vCPUs.", "r²SCAN+rVV10 relaxation (10 atoms, 50 k-points, 8 steps): 15 s on 4 vCPUs (Intel Xeon 6975P-C).", "r²SCAN+rVV10 relaxation (10 atoms, 196 k-points, 4 steps): 6 s on 16 vCPUs (AMD EPYC).", "r²SCAN+rVV10 single point with band energies, 5 runs (10 atoms, 128 k-points): from 6 s (bands at 11 k-points) to 13 s (bands at 4 k-points) on 4 vCPUs, summing to 48 s.", "r²SCAN+rVV10+SOC single point with band energies, 2 runs (10 atoms, 64 k-points): 21 s (bands at 10 k-points) and 5.9 min (with a search for the band edges over many further k-points) on 4 vCPUs (Intel Xeon Platinum 8488C).", "r²SCAN+rVV10+SOC single point with density of states (10 atoms, 128 k-points, 1,024-point k-mesh for the density of states): 3.2 min on 4 vCPUs (Intel Xeon 6975P-C).", "Together these used 45 vCPU-minutes."]}}